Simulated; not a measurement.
{"subject": "2H-MoSe₂ with Zr on 4.17% of the Mo sites (6.7×10²⁰ cm⁻³)", "series": ["Dopants on 4.17% of the Mo sites of 2H-MoSe₂ (6.7×10²⁰ cm⁻³)", "Zr on Mo in 2H-MoSe₂"], "host": {"name": "2H-MoSe₂", "space_group": "P6_3/mmc", "conventional_vectors_ang": {"a": [3.305, 0.0, 0.0], "b": [-1.653, 2.863, 0.0], "c": [0.0, 0.0, 13.093]}, "about": "Its lattice was relaxed beforehand in our DFT code, with r²SCAN+rVV10. It's the bulk layered crystal, and not a monolayer. Where the cell has several layers, only one holds a dopant.", "conduction_edge_at": "0.54 of the way from Γ to K", "valence_edge_at": "Γ"}, "cell": {"about": "One neutral dopant in a periodic cell with the undoped lattice, so the dopants form an ordered array, all of them substitutional, with no pairs, clusters or compensating defects. It doesn't show whether so much can be dissolved, or how much of it would be active in a real sample. In particular, one neutral dopant can't form a negative DX centre by taking another's electron.", "formula": "Mo23Se48Zr", "nearest_dopants_apart_ang": 11.4, "vectors_ang": [[9.916, -5.725, 0.0], [0.0, -11.45, 0.0], [0.0, 0.0, -13.093]]}, "structure": {"method": "r²SCAN+rVV10 in VASP 6.6.1 (our patched build), on a k-mesh of 3×3×3, through Γ, with our own optimiser. PBEsol first relaxed 6 starts with no symmetry in a cell of 72 atoms: the dopant on its site, with its neighbours moved out or in, with a bond broken in either of two ways, and shaken. r²SCAN+rVV10 then relaxed the lowest few there, each with the symmetry that it nearly had, and the best once more with no symmetry and a bond stretched. A form with less symmetry is taken only if it's lower by about 0.03 eV. In r²SCAN+rVV10, a dopant whose valence differs from the replaced atom's began with a moment, and unless one is given lost it, or was lower without it. A hybrid's own relaxation, which wasn't run, might trap a carrier that this leaves free.", "site": "Mo site, beside 6 Se", "point_group": "-6m2", "keeps_the_site's_symmetry": true, "dopant's_move_ang": 0.0, "bonds_ang": ["Se 2.632", "Se 2.632", "Se 2.632", "Se 2.632", "Se 2.632", "Se 2.632"], "the_replaced_atom's_bonds_ang": ["Se 2.530", "Se 2.530", "Se 2.530", "Se 2.530", "Se 2.530", "Se 2.530"], "atoms_near_the_dopant_ang": ["Zr 0.000 0.000 0.000", "Se 1.750 -1.011 1.686", "Se 1.750 -1.011 -1.686", "Se -1.750 -1.011 1.686", "Se -1.750 -1.011 -1.686", "Se 0.000 2.021 1.686", "Se 0.000 2.021 -1.686", "Mo 1.707 -2.899 0.000", "Mo 1.657 2.928 0.000", "Mo 3.364 -0.029 0.000", "Mo -3.364 -0.029 0.000", "Mo -1.708 -2.899 0.000", "Mo -1.657 2.928 0.000", "Se 3.281 1.894 1.649", "Se 3.281 1.894 -1.649", "Se -3.281 1.894 1.649", "Se 0.000 -3.788 1.649", "Se 0.000 -3.788 -1.649", "Se -3.281 1.894 -1.649"]}, "lattice_strain": {"method": "r²SCAN+rVV10 in VASP 6.6.1 (our patched build): the doped cell's stress, less the undoped cell's and corrected for the plane waves' cutoff and the forces left on its atoms, over the host's stiffness. This is the strain that would free the cell, to first order, averaged over the dopant's orientations. It includes the free carriers' own effect. The bands below are at the undoped lattice, and the gap's further change is the undoped host's under this strain, in r²SCAN+rVV10.", "known_error": "Against measured lattices, for 17 dopants in Si, Ge, diamond, GaAs, GaSb and two oxides, the median error in the strain over the dopants' density was 0.25 Å³, or 9%, with every sign right, which passed our check. In those oxides, Nb's in SrTiO₃ was 1% too large, and Sn's in In₂O₃ 37% too small. It has no layered host. ", "mean_linear_strain_percent": 0.155, "by_axis_percent": {"across c": 0.662, "along c": -0.861}, "linear_strain_over_the_dopants'_density_ang3": 2.3, "gap's_further_change_eV": -0.054}, "bands": {"method": "Each method is a self-consistent run in VASP 6.6.1 (our patched build) on the structure above, with a Gaussian smearing of 0.08 eV and no spin–orbit coupling. Our own script unfolds its orbitals by projecting them on the host's Bloch states. A doped cell's band edge is where most of the weight of the host's edge state has gone, so the dopant's own states may lie in the gap beyond it. Where the dopant splits degenerate states, an edge or valley is the mean of those that fold onto one k-point of the cell. Changes are from the same cell with no dopant, and an edge's own shift is against the mean potential at the cores of the host's atoms beyond the dopant's neighbours. A share on an atom is that of the weight within all the atoms' spheres. Carriers count as free where over half of their orbital (or 35%, if that gives a whole number of them) lies on the host's few states nearest the edge, or nearly all on its nearest dozen, and the edge itself holds some. Two filled orbitals that share one such state evenly count as one. The plane waves reach 330 eV, with the PAW files Mo_sv, Se_GW and Zr_sv. The undoped host's Fermi surface for that many carriers comes from fine k-meshes of its primitive cell, in the same method, at 0 K, and gives the rigid bands' values. The unfolded band's shift and slope at 4 pairs of k-points then give the values with the dopant, and those with the same carriers in a uniform background in its place. Those points lie away from the array's Bragg planes, on HSE06's surface for the nearest of 0.5, 1, 2 or 3 carriers in the cell. An ordered array also slows an orbital just by mixing in the host's states that it folds nearby, as a random alloy wouldn't. So the slope is divided by that which the same mixture of up to 14 of the nearest would have in the rigid bands. The Fermi level and the edges keep the array's repulsion between those states, except among nearly level ones, whose mean is taken. The optical mass is ne²/ε₀ωp², with ωp unscreened, so a measured plasma edge lies lower by about √ε∞. It has no enhancement by phonons. None of these functionals has the carriers' dynamical screening, which narrows a real doped crystal's gap, and only the hybrid has part of their exchange. Levels are from the doped cell's valence edge, and their ranges are over the k-points that were run. The dopant's own are the states with over a quarter of their weight on it, within the energies that were looked at. For these levels, an edge that isn't well defined is taken as the undoped cell's, aligned by the potential at the cores, or, in a cell with no free carriers or partly filled band, as its lowest empty level, if that is higher.", "known_error": "The masses missed our check against measured plasma energies: for 10 pairs of host and dopant, HSE06's median error was 32%, and the meta-GGAs' 19 to 34%. In HSE06, Mo in In₂O₃ got no mass, and counts as a miss. P in Ge was within 1%, Sn in In₂O₃ about 10% too light, C in GaAs 45% too heavy, and Nb in SrTiO₃ 65% too light. Two labs' masses for Al in ZnO themselves differ by a factor of 1.8. The rise of the absorption edge, or of the Fermi level over the valence edge, missed our check: for 10 donors in oxides and GaN, HSE06's was always above the measured one, by a median of 0.24 eV, or 82%, and the meta-GGAs' by 0.23 to 0.29 eV. It had the right order in 39 of the 41 pairs of one lab's samples that differ by over 0.05 eV. The gap's narrowing by carriers missed our check: for Si in β-Ga₂O₃ and Zn in GaAs, HSE06 gave only about 12% of that inferred from measurements, and the meta-GGAs about 5%. Which of a dopant's carriers are bound, and its own levels, weren't checked against measurements, and one dopant in a cell can't be a mixture of charge states. Mo on 6.25% of In₂O₃'s In sites has no free electrons here in HSE06, though measured Mo-doped films have 2 to 5×10²⁰ cm⁻³. In our tests on F in ZnO and Al in Si, a cutoff of 620 eV with finer grids moved the meta-GGAs' change of gap, Fermi level and mass by at most 1%. For Al in 54 atoms of Si, a finer k-mesh moved HSE06's by 3%, 1% and under 1%. The array's shape matters. For 147 dopants in two shapes of cell, scaled to one concentration, r²SCAN's change of gap differed by a median of 0.012 eV (28% of it), and for one in ten by over 0.04 eV, or more than its own size. Between two shapes of cell, for 120 donors and acceptors in r²SCAN, the dopant's effect on the Fermi level differed by a median of 0.006 eV (2% of its depth), and for one in ten by over 0.04 eV (9%). Its effect on the mass differed by under 4% of the mass for nine in ten. ", "HSE06, a screened hybrid": {"k_mesh": "2×2×2, shifted off Γ", "spin": "It was run without spin.", "outcome": "The dopant mixes so strongly with the host's valence band that its holes are neither clearly free nor clearly bound, so they are given no number, Fermi level or mass.", "undoped_gap_eV": 1.388, "conduction_edge": {"shift_eV": 0.043, "weight_kept_percent": 96, "on_the_dopant_percent": 0.3, "split_between": [{"shift_eV": -0.019, "weight_percent": 39}, {"shift_eV": 0.057, "weight_percent": 34}, {"shift_eV": 0.106, "weight_percent": 18}]}, "valence_edge": {"note": "It isn't well defined, since the dopant spreads its weight over levels that lie well apart.", "split_between": [{"shift_eV": -0.508, "weight_percent": 18}, {"shift_eV": 0.227, "weight_percent": 80}]}, "gap_between_the_cell's_filled_and_empty_bands_at_the_k_points_run_eV": 0.129, "next_valleys": [{"band": "conduction", "at": "0.25 of the way from K to H", "from_the_edge_when_undoped_eV": 0.17, "change_eV": 0.018}, {"band": "valence", "at": "K", "from_the_edge_when_undoped_eV": 0.272, "change_eV": null}], "impurity_bands_in_the_gap": [{"mean_eV": 0.1, "range_eV": [0.05, 0.23], "filled_percent": 5, "on_the_dopant_percent": 10, "on_its_neighbours_percent": 11, "can_hold_electrons": 2}], "energies_looked_at_eV": [-1.2, 2.5]}, "r²SCAN, a meta-GGA": {"k_mesh": "5×5×5, through Γ", "spin": "It was run without spin.", "outcome": "Each dopant gives 2 free holes to the host's valence band, or 1.3×10²¹ cm⁻³.", "undoped_gap_eV": 0.998, "gap_change_eV": -0.068, "conduction_edge": {"shift_eV": 0.041, "weight_kept_percent": 95, "on_the_dopant_percent": 0.3, "split_between": [{"shift_eV": -0.013, "weight_percent": 39}, {"shift_eV": 0.053, "weight_percent": 31}, {"shift_eV": 0.111, "weight_percent": 24}]}, "valence_edge": {"shift_eV": 0.109, "weight_kept_percent": 87, "on_the_dopant_percent": 3.1, "split_between": [{"shift_eV": -0.545, "weight_percent": 11}, {"shift_eV": 0.109, "weight_percent": 87}]}, "next_valleys": [{"band": "conduction", "at": "0.25 of the way from K to H", "from_the_edge_when_undoped_eV": 0.179, "change_eV": 0.012}, {"band": "valence", "at": "K", "from_the_edge_when_undoped_eV": 0.323, "change_eV": -0.079}], "free_holes": {"undoped_in_a_uniform_background": {"gap_change_eV": 0.014, "fermi_level_below_the_valence_edge_eV": 0.399, "optical_mass_in_electron_masses": 1.0, "unscreened_plasma_energy_eV": 1.36}, "undoped_with_rigid_bands": {"fermi_level_below_the_valence_edge_eV": 0.402, "optical_mass_in_electron_masses": 0.999, "optical_mass_by_axis": {"across c": 0.891, "along c": 1.32}, "unscreened_plasma_energy_eV": 1.36, "states_at_the_fermi_level_per_eV_cm3": 8.7e+21}, "rigid_bands'_change_with_spin_orbit_coupling": {"fermi_level's_depth_eV": -0.019, "optical_mass_percent": 1}}, "notes": ["We couldn't follow the unfolded band at the sampled k-points, where the dopant mixes strongly with it or another band crosses it, so it's given no Fermi level or mass."]}, "TASK, a meta-GGA made for band gaps": {"k_mesh": "5×5×5, through Γ", "spin": "It was run without spin.", "outcome": "The dopant mixes so strongly with the host's valence band that its holes are neither clearly free nor clearly bound, so they are given no number, Fermi level or mass.", "undoped_gap_eV": 1.223, "conduction_edge": {"shift_eV": 0.036, "weight_kept_percent": 94, "on_the_dopant_percent": 0.2, "split_between": [{"shift_eV": -0.025, "weight_percent": 33}, {"shift_eV": 0.066, "weight_percent": 60}]}, "valence_edge": {"note": "It isn't well defined, since the dopant spreads its weight over levels that lie well apart.", "split_between": [{"shift_eV": -0.528, "weight_percent": 13}, {"shift_eV": 0.128, "weight_percent": 85}]}, "gap_between_the_cell's_filled_and_empty_bands_at_the_k_points_run_eV": 0.034, "next_valleys": [{"band": "conduction", "at": "0.25 of the way from K to H", "from_the_edge_when_undoped_eV": 0.032, "change_eV": 0.022}, {"band": "valence", "at": "K", "from_the_edge_when_undoped_eV": 0.33, "change_eV": null}]}, "LAK, a meta-GGA made for gaps and bonding": {"k_mesh": "5×5×5, through Γ", "spin": "It was run without spin.", "outcome": "Each dopant gives 2 free holes to the host's valence band, or 1.3×10²¹ cm⁻³.", "undoped_gap_eV": 1.062, "gap_change_eV": -0.078, "conduction_edge": {"shift_eV": 0.043, "weight_kept_percent": 95, "on_the_dopant_percent": 0.3, "split_between": [{"shift_eV": -0.011, "weight_percent": 40}, {"shift_eV": 0.055, "weight_percent": 31}, {"shift_eV": 0.113, "weight_percent": 23}]}, "valence_edge": {"shift_eV": 0.121, "weight_kept_percent": 86, "on_the_dopant_percent": 3.2, "split_between": [{"shift_eV": -0.53, "weight_percent": 12}, {"shift_eV": 0.121, "weight_percent": 86}]}, "next_valleys": [{"band": "conduction", "at": "0.25 of the way from K to H", "from_the_edge_when_undoped_eV": 0.172, "change_eV": 0.015}, {"band": "valence", "at": "K", "from_the_edge_when_undoped_eV": 0.315, "change_eV": -0.069}], "free_holes": {"undoped_in_a_uniform_background": {"gap_change_eV": 0.003, "fermi_level_below_the_valence_edge_eV": 0.407, "optical_mass_in_electron_masses": 0.986, "unscreened_plasma_energy_eV": 1.37}, "undoped_with_rigid_bands": {"fermi_level_below_the_valence_edge_eV": 0.402, "optical_mass_in_electron_masses": 0.983, "optical_mass_by_axis": {"across c": 0.883, "along c": 1.27}, "unscreened_plasma_energy_eV": 1.37, "states_at_the_fermi_level_per_eV_cm3": 8.9e+21}}, "notes": ["We couldn't follow the unfolded band at the sampled k-points, where the dopant mixes strongly with it or another band crosses it, so it's given no Fermi level or mass."]}, "agreement": "The methods that give one agree on the number of free carriers. At the undoped lattice the gap narrows in r²SCAN and LAK."}, "run_times": ["PBEsol relaxation of a doped cell in VASP, 6 runs (72 atoms): 482 to 1,034 s each on 16 vCPUs (AMD EPYC, Intel Xeon).", "r²SCAN+rVV10 relaxation of a doped cell in VASP, 2 runs (72 atoms): 1,138 to 1,622 s each on 32 vCPUs (AMD EPYC, Intel Xeon).", "r²SCAN bands of the doped cell in VASP (72 atoms): 1,575 s on 32 vCPUs (AMD EPYC).", "r²SCAN+rVV10 stress of the doped cell in VASP (72 atoms): 1,943 s on 32 vCPUs (AMD EPYC).", "r²SCAN+rVV10 stress of the undoped cell in VASP (72 atoms): 1,333 s on 32 vCPUs (AMD EPYC).", "r²SCAN bands of the undoped cell in VASP (72 atoms): 1,508 s on 32 vCPUs (Intel Xeon).", "r²SCAN bands of the undoped cell with carriers in a uniform background in VASP (72 atoms): 1,020 s on 32 vCPUs (Intel Xeon).", "TASK bands of the doped cell in VASP (72 atoms): 1,248 s on 32 vCPUs (Intel Xeon).", "TASK bands of the undoped cell in VASP (72 atoms): 1,127 s on 32 vCPUs (Intel Xeon).", "TASK bands of the undoped cell with carriers in a uniform background in VASP (72 atoms): 1,348 s on 32 vCPUs (AMD EPYC).", "LAK bands of the doped cell in VASP (72 atoms): 1,644 s on 32 vCPUs (AMD EPYC).", "LAK bands of the undoped cell in VASP (72 atoms): 1,465 s on 32 vCPUs (AMD EPYC).", "LAK bands of the undoped cell with carriers in a uniform background in VASP (72 atoms): 961 s on 32 vCPUs (AMD EPYC).", "HSE06 bands of the doped cell in VASP (72 atoms): 7,873 s on 32 vCPUs (Intel Xeon).", "HSE06 bands of the undoped cell in VASP (72 atoms): 8,403 s on 32 vCPUs (AMD EPYC).", "HSE06 bands of the undoped cell with carriers in a uniform background in VASP (72 atoms): 7,305 s on 32 vCPUs (AMD EPYC)."]}